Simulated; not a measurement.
{"formula": "Rh3Cu2Sb", "space_group": "P-3m1", "property": "optical response and colour of a metal", "method": {"name": "r²SCAN", "program": "dft", "known_error": "In our tests on 21 metals, its reflectance near 633 nm missed the measured one by 4 percentage points in the median, but by 19 to 28 in copper, TiN and AuAl₂, and in an earlier test by 38 in VN."}, "notes": ["The spectrum is that of independent particles, without local fields or spin–orbit coupling. The free electrons' damping isn't calculated, but taken as 0.1 eV. The transitions between bands are smeared by 0.1 eV, and their lifetimes, which would smooth peaks and dips, are left out.", "A reflectance is a flat surface's at normal incidence, and the colour is that of its mirror reflection in daylight. They and ε are means over polarisations. The film is free-standing and has that mean ε, and the sunlight is AM1.5G. The sphere is far smaller than the wavelength, and a value for a range is a mean over photon energy.", "r²SCAN puts the filled d bands of Cu too high, so any transitions from them begin too low, in a true metal by some tenths of an eV.", "The lowest plasmon is taken as the first energy at which ε₁ rises through zero with an ε₂ under 2, or under 5 if that zero is sharp. The strongest peak of energy loss can lie far higher. Over 8 eV ε₁ often grazes zero, so the plasmon can be many eV wide, and another zero could have counted. Its energy hasn't been tested against measurement."], "values": {"unscreened_plasma_energy_of_free_electrons_eV": 4.34, "least_unscreened_plasma_energy_over_polarisations_eV": 3.84, "polarisation_of_plasmon_and_onset": "across c", "lowest_plasmon_eV": 18.86, "interband_onset_eV": null, "reflectance_percent": {"450 nm": 50, "550 nm": 53, "633 nm": 55, "650 nm": 56}, "permittivity_at_633_nm": {"ε1": -0.39, "ε2": 21}, "interband_ε2": {"0.5 eV": 37, "0.75 eV": 34, "1 eV": 31, "1.25 eV": 27, "1.5 eV": 24, "2 eV": 21, "3 eV": 14, "5 eV": 6.4}, "plasmonic_quality_−ε1/ε2_at_633_nm": 0.02, "colour_CIELAB": {"L*": 78, "a*": 0, "b*": 3, "C*": 3}, "sunlight_absorbed_by_an_opaque_piece_percent": 43, "daylight_through_a_10_nm_film_percent": 23, "width_of_hyperbolic_range_eV": 0.0, "absorption_of_a_small_sphere_in_water_um2_per_um3": {"400 to 700 nm": 15, "700 to 1350 nm": 5.1}, "mean_interband_ε2_from_800_to_2500_nm": 31}, "structure": {"cell": {"a": 4.285, "c": 5.282}, "sites": [["Rh", "1a", 0, 0, 0], ["Rh", "2d", "1/3", "2/3", 0.3367], ["Cu", "2d", "1/3", "2/3", 0.8563], ["Sb", "1b", 0, 0, 0.5]], "relaxed_in": "r²SCAN", "starting_structure": "a calculated one from the Open Quantum Materials Database"}, "ground_state": {"method": "r²SCAN", "program": "dft", "energy_above_hull_meV_per_atom": 0, "magnetic_order": "none"}, "notes_on_the_results": {"notes": ["The free electrons' plasma energy is 4.34 eV (4.6 across c and 3.8 along c). The plasmon is given for light polarised across c, where the crystal conducts best. That polarisation's ε₁ first rises through zero at 2.02 eV, but with an ε₂ of 18 that is too damped to count as a plasmon. The lowest zero that is sharp, or has little loss, is the plasmon at 18.86 eV.", "Up to 8 eV, the mean ε₂ of the transitions between bands has a local peak of 7.3 at 5.5 eV. For light polarised across c, the ε₂ of the transitions between bands is already over 1 at 0.3 eV, the lowest energy that is looked at, so no onset is given. A clear window, in which it stays under 1 just above the plasmon, is looked for only where the plasmon lies under 5 eV.", "At 633 nm, by axis, ε is −0.82 + 19i across c and 0.46 + 26i along c. Depending on the polarisation, it reflects 53% across c and 58% along c, a contrast of 4 points by the unrounded values.", "Between 0.5 and 5 eV, a small sphere of it in water absorbs with its most prominent peak at 4.52 eV, where its cross-section for each volume is 64 μm² per μm³ and ε is −0.97 + 6.5i for the polarisation that absorbs most. The sphere's plasmon needs ε₁ near −3.5 and a small ε₂.", "From 0.92 eV to 1.98 eV, ε₁ is negative for one polarisation and positive for another, and that is the widest of several such stretches. But to count as hyperbolic it has to be larger in size than ε₂ in both, and no such range is 0.05 eV wide. Within that stretch it comes nearest at 1.20 eV, where ε is −5.1 + 31i across c and 9.5 + 25i along c."]}, "run_times": {"this_property": ["r²SCAN single point with independent-particle optics (6 atoms, 800 k-points, 42 empty bands): 45 min on 4 vCPUs (AMD EPYC)."]}}